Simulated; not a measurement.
{"formula": "AgCuIn2S4", "space_group": "I-42m", "property": "band gap under pressure", "method": {"name": "r²SCAN, from cells of slightly less and more volume with the shape and atoms relaxed, at 0 K", "program": "dft", "known_error": "In our tests of r²SCAN on nine mostly stiff crystals without moments, the gap's dE/d ln V was on average 1.0 eV from the measured one and its dE/dP 7 meV per GPa, though a soft crystal's error per GPa can be many times that."}, "notes": ["The remaining notes are on the crystal's structure and ground state.", "r²SCAN puts Cu's and Ag's filled d levels too high, so such a compound's gap is typically 0.6 to 1.1 eV too narrow, and can close."], "values": {"gap_slope_with_pressure_meV_per_GPa": 37.8, "gap_slope_with_log_volume_eV": -2.53, "least_direct_gap_slope_with_log_volume_eV": -2.53, "hydrostatic_bulk_modulus_GPa": 67.0}, "structure": {"cell": {"a": 5.681, "c": 11.296}, "sites": [["Ag", "2a", 0, 0, 0], ["Cu", "2b", 0, 0, 0.5], ["In", "4d", 0, 0.5, 0.25], ["S", "8i", 0.2316, 0.2316, 0.3803]], "relaxed_in": "r²SCAN", "starting_structure": "a calculated one from the Alexandria database"}, "ground_state": {"method": "r²SCAN", "program": "dft", "energy_above_hull_meV_per_atom": 6, "band_gap_eV": 0.31, "magnetic_order": "none"}, "notes_on_the_results": {"notes": ["With 1% less and more volume (steps of 0.01 in ln V), and the shape and atoms relaxed, the pressure changes by +0.69 and −0.65 GPa, which is a bulk modulus of 67.0 GPa. Each 1% of volume changes a by 0.30% and c by 0.40%.", "The r²SCAN gap changes by +25 meV when squeezed and by −25 meV when stretched, so dE/d ln V is −2.53 eV and dE/dP is 37.8 meV per GPa.", "The gap stays direct, so the least direct gap has nearly the same slope."]}, "run_times": {"this_property": ["r²SCAN relaxation in a fixed cell, 5 runs (8 atoms, 200 k-points): from 14 s (1 step) to 22 s (2 steps) on 4 vCPUs (AMD EPYC), summing to 95 s.", "r²SCAN single point with band energies, 3 runs (8 atoms, 147 k-points, bands at 37 k-points): 13 to 16 s each on 4 vCPUs (AMD EPYC), summing to 42 s.", "Together these used 9.1 vCPU-minutes."]}}